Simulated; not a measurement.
{"formula": "InNpO4", "space_group": "Cmmm", "property": "Bader charges", "method": {"name": "r²SCAN+U (U = 1 eV on Np), with Bader's analysis of the density", "program": "our DFT code", "known_error": "In our tests on over 100 crystals, our DFT code's and VASP's mean charges of an element differed by 0.01 e in the median, and by about 0.3 e at most, in perchlorates, where our DFT code's match a calculation with all the electrons."}, "notes": ["A Bader charge is not an oxidation state: in a salt it's usually smaller, and in an alloy it also counts how the atoms share the space.", "Our own script averages the atoms' charges, and gives any maximum of the density on a bond between two like atoms of a non-metal or metalloid to those atoms.", "The values leave out spin–orbit coupling.", "The remaining notes are on the crystal's structure and ground state.", "The ground state's moments on neptunium are the spins alone, without the orbital moments that spin–orbit coupling brings. The real moments on neptunium, and their order, may be quite different, or they may vanish.", "r²SCAN+U can choose the wrong magnetic order, or give one to a crystal that really has none."], "caution": "The crystal's structure or ground state is in some doubt; see the notes after the results.", "structure": {"cell": {"a": 6.826, "b": 6.899, "c": 3.505}, "sites": [["In", "2a", 0, 0, 0], ["Np", "2c", 0.5, 0, 0.5], ["O", "4h", 0.1995, 0, 0.5], ["O", "4i", 0, 0.3067, 0]], "relaxed_in": "r²SCAN+U (U = 1 eV on Np)", "starting_structure": "a calculated one from the Alexandria database"}, "values": {"mean_charges_e": {"In": 2.03, "Np": 2.74, "O": -1.19}, "mean_basin_volumes_Å3": {"In": 11.9, "Np": 15.2, "O": 13.8}}, "ground_state": {"method": "r²SCAN+U", "program": "our DFT code", "energy_above_hull_meV_per_atom": 44, "magnetic_order": "antiferromagnetic"}, "notes_on_the_results": {"notes": ["The remaining notes are on the crystal's structure and ground state.", "An order of the f orbitals strains the crystal by up to 0.8% and shifts atoms by up to 0.07 Å, which is averaged out in the structure that is given."]}, "run_times": {"this_property": ["Our DFT code, r²SCAN+U single point with Bader charges (12 atoms, 224 k-points, spin-polarised): 36 s on 16 vCPUs (Intel Xeon)."]}}